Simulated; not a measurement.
{"material": "amorphous Ti₀.₉Sn₀.₁O₂ on 3C-SiC", "family": "amorphous insulators on silicon, germanium and other cubic channels", "design": {"channel": "3C-SiC", "host": "Ti", "guest": "Sn", "share": 0.1, "nitrogen": 0}, "what": "one periodic stack of amorphous Ti₀.₉Sn₀.₁O₂ and 3C-SiC(001), with two interfaces", "formula": "Sn3Ti25C60O76Si70", "method": "A stack is periodic, with two abrupt interfaces on 3C-SiC(001), and has no native oxide, interlayer, hydrogen or fixed charge. Both of the channel's faces end in Si. The insulator has just enough extra anions to take the electrons of the faces' cut bonds. The insulator was melted and quenched between the faces by the learned potential PET-MAD, with every mass set to 25 u, under restraints that keep the channel whole, its back bonds free of anions, the anions apart and the film unpolarised. Then r²SCAN relaxed it for up to about eight steps at one k-point, with the channel's inner planes held, and lined up the two sides by the potentials at their atoms. The insulator's edges are medians over 6 cells of the glass alone, which PET-MAD quenched and r²SCAN relaxed. They are from PBE0 with 1/ε∞ of exact exchange, in one snapshot of PET-MAD's zero-point and 300 K vibrations. The channel's edges are HSE06's at r²SCAN's lattice, with the valence edge raised as spin–orbit coupling raises r²SCAN's. The code is our DFT code, but for the channel's lattice and spin–orbit shift and the glass's ε∞, which are VASP's.", "check_against_measurements": {"summary": "This method failed its check, against internal photoemission from one group on 12 channels and photoemission from seven groups on silicon. Between channels, a change in the insulator's conduction edge over the channel's valence edge was 0.68 eV off (root mean square), where 0.5 was allowed and predicting no change gives 0.70. A change of insulator was 0.69 eV off for electrons, against 0.64, and 0.87 for holes, against 0.92. Without silica, both were about twice as far off as predicting no change. Against internal photoemission, the conduction edges of insulators other than silica lay 0.5 eV too low on silicon, on average, and 0.5 eV too high on germanium. Barriers for holes were 0.7 eV too high on average, and Al₂O₃'s and HfO₂'s on silicon 0.9 to 2.3 eV too high. Nine of the alloy channels weren't compared, SiGe among them. The channel's gap, which the barrier for electrons subtracts, is unchecked, as are the density, the permittivity and the bonds.", "properties": {}}, "caveats": ["The potential feels no long-range field, and it sets where the ions near the interface end up, and so the interface's dipole. Melting eight pairs again in r²SCAN moved their mean barriers by up to 0.7 eV, and the standard errors leave that out.", "A stack has a gap if r²SCAN gives it over 0.3 eV at its one k-point. The others are averaged in, and the mean is unsound if they are the majority.", "By our own rule, a cell is partly crystallised if its cations' strongest Bragg peak is over half a perfect crystal's. Glassy ones have 0.15 to 0.4 of it, and some lie between.", "The hybrid's gaps of these glasses can miss those of real films by about 2 eV either way. Silica's is 9.9 eV against a measured 8.9 (Afanas'ev and Stesmans, 2000)."], "this_stack": {"electron_barrier_ev": 1.53, "hole_barrier_ev": 0.94, "r2scan_gap_at_one_k_point_ev": 0.072}, "mean_of_all_stacks": {"electron_barrier_ev": 0.736, "hole_barrier_ev": 1.734, "percent_with_a_gap": 60.0}, "partly_crystallised": false, "strongest_bragg_peak_of_the_cations": 0.257, "mean_atom_of_the_channel_faces": {"bonds_to_insulator_anions": 2.15, "bonds_to_insulator_cations": 0.0, "bonds_along_the_face": 0.0, "share_with_under_four_bonds": 0.0}, "largest_force_left_ev_angstrom": 0.312, "quench_ps": 13.8, "structure_from_learned_potential": {"lattice_angstrom": [[8.708, 4.354, 0.0], [-4.354, 8.708, 0.0], [0.0, 0.0, 32.041]], "sites_fractional": [["Si", 0.9786, 0.9953, 0.4016], ["Si", 0.2685, 0.0814, 0.412], ["Si", 0.2006, 0.3974, 0.4053], ["Si", 0.4922, 0.5169, 0.4128], ["Si", 0.4018, 0.7823, 0.4134], ["Si", 0.693, 0.9063, 0.4051], ["Si", 0.6229, 0.2135, 0.4078], ["Si", 0.911, 0.3036, 0.403], ["Si", 0.8029, 0.6, 0.4059], ["Si", 0.0955, 0.7004, 0.4052], ["C", 0.2503, 0.2411, 0.3754], ["C", 0.3457, 0.9454, 0.3769], ["C", 0.4491, 0.6508, 0.3725], ["C", 0.5525, 0.3576, 0.3757], ["C", 0.6489, 0.0572, 0.3724], ["C", 0.7453, 0.7507, 0.3734], ["C", 0.8526, 0.4529, 0.3715], ["C", 0.9467, 0.151, 0.3697], ["C", 0.0431, 0.8473, 0.3712], ["C", 0.1505, 0.5494, 0.3724], ["Si", 0.1018, 0.1981, 0.3392], ["Si", 0.2, 0.8985, 0.3405], ["Si", 0.3013, 0.6003, 0.3397], ["Si", 0.4032, 0.2985, 0.3422], ["Si", 0.4944, 0.0014, 0.3417], ["Si", 0.5968, 0.6993, 0.3397], ["Si", 0.6983, 0.4022, 0.3401], ["Si", 0.7966, 0.1014, 0.338], ["Si", 0.8951, 0.798, 0.3388], ["Si", 0.0018, 0.5011, 0.3388], ["C", 0.15, 0.05, 0.3058], ["C", 0.45, 0.15, 0.3058], ["C", 0.35, 0.45, 0.3058], ["C", 0.65, 0.55, 0.3058], ["C", 0.55, 0.85, 0.3058], ["C", 0.85, 0.95, 0.3058], ["C", 0.75, 0.25, 0.3058], ["C", 0.05, 0.35, 0.3058], ["C", 0.95, 0.65, 0.3058], ["C", 0.25, 0.75, 0.3058], ["Si", 0.0, 0.0, 0.2718], ["Si", 0.3, 0.1, 0.2718], ["Si", 0.2, 0.4, 0.2718], ["Si", 0.5, 0.5, 0.2718], ["Si", 0.4, 0.8, 0.2718], ["Si", 0.7, 0.9, 0.2718], ["Si", 0.6, 0.2, 0.2718], ["Si", 0.9, 0.3, 0.2718], ["Si", 0.8, 0.6, 0.2718], ["Si", 0.1, 0.7, 0.2718], ["C", 0.25, 0.25, 0.2378], ["C", 0.35, 0.95, 0.2378], ["C", 0.45, 0.65, 0.2378], ["C", 0.55, 0.35, 0.2378], ["C", 0.65, 0.05, 0.2378], ["C", 0.75, 0.75, 0.2378], ["C", 0.85, 0.45, 0.2378], ["C", 0.95, 0.15, 0.2378], ["C", 0.05, 0.85, 0.2378], ["C", 0.15, 0.55, 0.2378], ["Si", 0.1, 0.2, 0.2038], ["Si", 0.2, 0.9, 0.2038], ["Si", 0.3, 0.6, 0.2038], ["Si", 0.4, 0.3, 0.2038], ["Si", 0.5, 1.0, 0.2038], ["Si", 0.6, 0.7, 0.2038], ["Si", 0.7, 0.4, 0.2038], ["Si", 0.8, 0.1, 0.2038], ["Si", 0.9, 0.8, 0.2038], ["Si", 1.0, 0.5, 0.2038], ["C", 0.15, 0.05, 0.1699], ["C", 0.45, 0.15, 0.1699], ["C", 0.35, 0.45, 0.1699], ["C", 0.65, 0.55, 0.1699], ["C", 0.55, 0.85, 0.1699], ["C", 0.85, 0.95, 0.1699], ["C", 0.75, 0.25, 0.1699], ["C", 0.05, 0.35, 0.1699], ["C", 0.95, 0.65, 0.1699], ["C", 0.25, 0.75, 0.1699], ["Si", 0.0, 0.0, 0.1359], ["Si", 0.3, 0.1, 0.1359], ["Si", 0.2, 0.4, 0.1359], ["Si", 0.5, 0.5, 0.1359], ["Si", 0.4, 0.8, 0.1359], ["Si", 0.7, 0.9, 0.1359], ["Si", 0.6, 0.2, 0.1359], ["Si", 0.9, 0.3, 0.1359], ["Si", 0.8, 0.6, 0.1359], ["Si", 0.1, 0.7, 0.1359], ["C", 0.25, 0.25, 0.1019], ["C", 0.35, 0.95, 0.1019], ["C", 0.45, 0.65, 0.1019], ["C", 0.55, 0.35, 0.1019], ["C", 0.65, 0.05, 0.1019], ["C", 0.75, 0.75, 0.1019], ["C", 0.85, 0.45, 0.1019], ["C", 0.95, 0.15, 0.1019], ["C", 0.05, 0.85, 0.1019], ["C", 0.15, 0.55, 0.1019], ["Si", 0.0981, 0.2028, 0.0682], ["Si", 0.1969, 0.9049, 0.0683], ["Si", 0.3029, 0.6051, 0.066], ["Si", 0.4012, 0.3051, 0.0673], ["Si", 0.4995, 0.999, 0.0668], ["Si", 0.5965, 0.6992, 0.0648], ["Si", 0.7006, 0.3988, 0.0674], ["Si", 0.8002, 0.0946, 0.0667], ["Si", 0.8973, 0.801, 0.0663], ["Si", 0.0006, 0.5009, 0.068], ["C", 0.1462, 0.0561, 0.0342], ["C", 0.4499, 0.1542, 0.0348], ["C", 0.3563, 0.4571, 0.03], ["C", 0.6511, 0.545, 0.0314], ["C", 0.5408, 0.8485, 0.0289], ["C", 0.8438, 0.9459, 0.0312], ["C", 0.7531, 0.2483, 0.0345], ["C", 0.051, 0.3526, 0.0339], ["C", 0.9526, 0.6484, 0.0342], ["C", 0.245, 0.7588, 0.0338], ["Si", 0.9959, 0.0001, 0.0003], ["Si", 0.2932, 0.1227, 0.0018], ["Si", 0.1979, 0.41, 0.0], ["Si", 0.5175, 0.4788, 0.992], ["Si", 0.3723, 0.8369, 0.9968], ["Si", 0.6824, 0.8868, 0.9882], ["Si", 0.6056, 0.1905, 0.0015], ["Si", 0.9019, 0.2974, 0.0004], ["Si", 0.8072, 0.5929, 0.0001], ["Si", 0.0983, 0.7048, 0.9998], ["O", 0.3747, 0.9087, 0.5171], ["O", 0.5899, 0.8502, 0.942], ["Ti", 0.4781, 0.7313, 0.9199], ["Ti", 0.0193, 0.458, 0.7878], ["Sn", 0.1818, 0.9808, 0.5096], ["O", 0.1692, 0.0169, 0.679], ["O", 0.9508, 0.6467, 0.4277], ["Ti", 0.8887, 0.8172, 0.5248], ["O", 0.4562, 0.6555, 0.4507], ["O", 0.9011, 0.9998, 0.5461], ["O", 0.4081, 0.0825, 0.7234], ["O", 0.2633, 0.8339, 0.7877], ["O", 0.1839, 0.0308, 0.8472], ["O", 0.8393, 0.9523, 0.427], ["O", 0.1534, 0.1426, 0.7674], ["O", 0.9123, 0.0233, 0.797], ["Ti", 0.6803, 0.6871, 0.6054], ["O", 0.952, 0.1509, 0.976], ["O", 0.1786, 0.4789, 0.7573], ["O", 0.674, 0.0195, 0.4974], ["Ti", 0.835, 0.0029, 0.6052], ["O", 0.9947, 0.8629, 0.6303], ["O", 0.5589, 0.3246, 0.9742], ["Ti", 0.5873, 0.647, 0.4964], ["O", 0.9853, 0.3784, 0.5778], ["O", 0.2587, 0.3852, 0.5306], ["O", 0.4281, 0.4854, 0.6738], ["O", 0.4858, 0.3512, 0.5945], ["O", 0.4244, 0.3503, 0.7687], ["O", 0.3391, 0.989, 0.9751], ["Ti", 0.148, 0.2882, 0.5687], ["O", 0.652, 0.0195, 0.7404], ["O", 0.9955, 0.6959, 0.5552], ["Ti", 0.2312, 0.133, 0.7171], ["O", 0.4935, 0.6733, 0.6162], ["Ti", 0.399, 0.8194, 0.572], ["Ti", 0.3442, 0.4482, 0.729], ["O", 0.2539, 0.1706, 0.6067], ["O", 0.3483, 0.6442, 0.7276], ["O", 0.9067, 0.1495, 0.7162], ["O", 0.0901, 0.7218, 0.7126], ["O", 0.2803, 0.653, 0.5618], ["O", 0.5231, 0.18, 0.4452], ["O", 0.2635, 0.77, 0.6383], ["O", 0.991, 0.116, 0.6134], ["O", 0.0525, 0.3506, 0.4281], ["O", 0.8938, 0.4363, 0.7471], ["Ti", 0.4985, 0.0582, 0.4919], ["O", 0.5467, 0.745, 0.5429], ["O", 0.7711, 0.7353, 0.9755], ["O", 0.5496, 0.8736, 0.4304], ["Ti", 0.1251, 0.7096, 0.5942], ["O", 0.1444, 0.5549, 0.976], ["Sn", 0.5255, 0.1709, 0.7676], ["Ti", 0.8408, 0.0018, 0.7444], ["O", 0.8642, 0.8508, 0.7141], ["O", 0.0358, 0.6385, 0.7982], ["O", 0.2485, 0.4301, 0.6078], ["O", 0.7899, 0.6578, 0.6518], ["O", 0.7209, 0.0049, 0.6528], ["O", 0.6653, 0.5434, 0.4318], ["O", 0.8545, 0.4441, 0.9759], ["O", 0.4698, 0.1685, 0.5356], ["O", 0.7744, 0.256, 0.4284], ["Ti", 0.1432, 0.0191, 0.6228], ["O", 0.3144, 0.0637, 0.4608], ["O", 0.1082, 0.0491, 0.4274], ["O", 0.0509, 0.8534, 0.976], ["O", 0.0184, 0.3075, 0.8235], ["O", 0.3363, 0.7497, 0.9547], ["Ti", 0.0609, 0.1243, 0.8155], ["O", 0.413, 0.8036, 0.8682], ["O", 0.1902, 0.9028, 0.574], ["O", 0.518, 0.5633, 0.9481], ["Ti", 0.3366, 0.9276, 0.832], ["O", 0.0357, 0.5977, 0.6344], ["Ti", 0.8181, 0.3141, 0.7107], ["Ti", 0.5263, 0.1518, 0.5904], ["O", 0.7656, 0.7155, 0.4941], ["O", 0.4876, 0.1688, 0.6506], ["Ti", 0.1772, 0.6911, 0.7603], ["Ti", 0.381, 0.4781, 0.5585], ["O", 0.712, 0.1433, 0.5828], ["O", 0.5216, 0.491, 0.518], ["O", 0.499, 0.8477, 0.6811], ["Ti", 0.8901, 0.4805, 0.6156], ["O", 0.7469, 0.5367, 0.5812], ["O", 0.4618, 0.0577, 0.814], ["O", 0.2458, 0.2641, 0.9756], ["O", 0.8318, 0.3668, 0.6563], ["Sn", 0.8066, 0.1766, 0.5213], ["Ti", 0.5644, 0.0185, 0.6831], ["Ti", 0.3969, 0.6976, 0.6688], ["O", 0.2348, 0.7541, 0.4287], ["Ti", 0.9495, 0.7472, 0.6741], ["O", 0.3435, 0.44, 0.4284], ["Ti", 0.3655, 0.3377, 0.6413], ["O", 0.117, 0.161, 0.5284], ["O", 0.033, 0.8626, 0.4892], ["O", 0.6573, 0.057, 0.9756], ["O", 0.2557, 0.3056, 0.6939], ["O", 0.7675, 0.8336, 0.5819], ["O", 0.4751, 0.9668, 0.5962], ["O", 0.6485, 0.2798, 0.7286]]}, "structure_after_r2scan": {"lattice_angstrom": [[8.708, 4.354, 0.0], [-4.354, 8.708, 0.0], [0.0, 0.0, 32.041]], "sites_fractional": [["Si", 0.9788, 0.9937, 0.4026], ["Si", 0.2713, 0.0819, 0.41], ["Si", 0.2013, 0.3966, 0.4062], ["Si", 0.493, 0.5146, 0.4142], ["Si", 0.4069, 0.7747, 0.4164], ["Si", 0.6948, 0.9046, 0.4061], ["Si", 0.6279, 0.2136, 0.4102], ["Si", 0.9141, 0.3039, 0.4041], ["Si", 0.8068, 0.5987, 0.4064], ["Si", 0.0978, 0.6999, 0.4066], ["C", 0.2498, 0.2406, 0.3755], ["C", 0.3464, 0.9451, 0.3763], ["C", 0.4504, 0.6495, 0.3733], ["C", 0.5538, 0.3556, 0.377], ["C", 0.6497, 0.0569, 0.374], ["C", 0.7466, 0.7499, 0.3742], ["C", 0.8547, 0.4519, 0.3721], ["C", 0.9495, 0.1498, 0.371], ["C", 0.0452, 0.847, 0.3723], ["C", 0.1522, 0.5494, 0.3734], ["Si", 0.1015, 0.1977, 0.3391], ["Si", 0.2, 0.8982, 0.3404], ["Si", 0.3017, 0.6003, 0.3401], ["Si", 0.404, 0.2983, 0.3424], ["Si", 0.4962, 0.0011, 0.3418], ["Si", 0.5981, 0.6993, 0.3401], ["Si", 0.6999, 0.4017, 0.3406], ["Si", 0.7976, 0.1014, 0.3388], ["Si", 0.8965, 0.7981, 0.3392], ["Si", 0.0028, 0.5015, 0.3392], ["C", 0.15, 0.05, 0.3058], ["C", 0.45, 0.15, 0.3058], ["C", 0.35, 0.45, 0.3058], ["C", 0.65, 0.55, 0.3058], ["C", 0.55, 0.85, 0.3058], ["C", 0.85, 0.95, 0.3058], ["C", 0.75, 0.25, 0.3058], ["C", 0.05, 0.35, 0.3058], ["C", 0.95, 0.65, 0.3058], ["C", 0.25, 0.75, 0.3058], ["Si", 0.0, 0.0, 0.2718], ["Si", 0.3, 0.1, 0.2718], ["Si", 0.2, 0.4, 0.2718], ["Si", 0.5, 0.5, 0.2718], ["Si", 0.4, 0.8, 0.2718], ["Si", 0.7, 0.9, 0.2718], ["Si", 0.6, 0.2, 0.2718], ["Si", 0.9, 0.3, 0.2718], ["Si", 0.8, 0.6, 0.2718], ["Si", 0.1, 0.7, 0.2718], ["C", 0.25, 0.25, 0.2378], ["C", 0.35, 0.95, 0.2378], ["C", 0.45, 0.65, 0.2378], ["C", 0.55, 0.35, 0.2378], ["C", 0.65, 0.05, 0.2378], ["C", 0.75, 0.75, 0.2378], ["C", 0.85, 0.45, 0.2378], ["C", 0.95, 0.15, 0.2378], ["C", 0.05, 0.85, 0.2378], ["C", 0.15, 0.55, 0.2378], ["Si", 0.1, 0.2, 0.2038], ["Si", 0.2, 0.9, 0.2038], ["Si", 0.3, 0.6, 0.2038], ["Si", 0.4, 0.3, 0.2038], ["Si", 0.5, 1.0, 0.2038], ["Si", 0.6, 0.7, 0.2038], ["Si", 0.7, 0.4, 0.2038], ["Si", 0.8, 0.1, 0.2038], ["Si", 0.9, 0.8, 0.2038], ["Si", 1.0, 0.5, 0.2038], ["C", 0.15, 0.05, 0.1699], ["C", 0.45, 0.15, 0.1699], ["C", 0.35, 0.45, 0.1699], ["C", 0.65, 0.55, 0.1699], ["C", 0.55, 0.85, 0.1699], ["C", 0.85, 0.95, 0.1699], ["C", 0.75, 0.25, 0.1699], ["C", 0.05, 0.35, 0.1699], ["C", 0.95, 0.65, 0.1699], ["C", 0.25, 0.75, 0.1699], ["Si", 0.0, 0.0, 0.1359], ["Si", 0.3, 0.1, 0.1359], ["Si", 0.2, 0.4, 0.1359], ["Si", 0.5, 0.5, 0.1359], ["Si", 0.4, 0.8, 0.1359], ["Si", 0.7, 0.9, 0.1359], ["Si", 0.6, 0.2, 0.1359], ["Si", 0.9, 0.3, 0.1359], ["Si", 0.8, 0.6, 0.1359], ["Si", 0.1, 0.7, 0.1359], ["C", 0.25, 0.25, 0.1019], ["C", 0.35, 0.95, 0.1019], ["C", 0.45, 0.65, 0.1019], ["C", 0.55, 0.35, 0.1019], ["C", 0.65, 0.05, 0.1019], ["C", 0.75, 0.75, 0.1019], ["C", 0.85, 0.45, 0.1019], ["C", 0.95, 0.15, 0.1019], ["C", 0.05, 0.85, 0.1019], ["C", 0.15, 0.55, 0.1019], ["Si", 0.0986, 0.2029, 0.0685], ["Si", 0.1973, 0.9043, 0.0687], ["Si", 0.3026, 0.6032, 0.0667], ["Si", 0.4017, 0.3035, 0.0678], ["Si", 0.4988, 0.9974, 0.0669], ["Si", 0.5959, 0.6973, 0.0651], ["Si", 0.7005, 0.3986, 0.068], ["Si", 0.8, 0.0998, 0.0687], ["Si", 0.8988, 0.7967, 0.0679], ["Si", 0.0005, 0.5002, 0.0683], ["C", 0.1493, 0.0561, 0.0351], ["C", 0.4512, 0.1515, 0.0354], ["C", 0.3566, 0.4546, 0.0311], ["C", 0.6496, 0.5438, 0.0321], ["C", 0.5363, 0.8442, 0.0288], ["C", 0.8684, 0.9551, 0.0385], ["C", 0.7538, 0.2475, 0.0351], ["C", 0.0508, 0.3519, 0.0345], ["C", 0.9505, 0.6485, 0.0345], ["C", 0.2424, 0.7563, 0.0349], ["Si", 0.0022, 0.0027, 0.0006], ["Si", 0.2958, 0.1211, 0.0028], ["Si", 0.1985, 0.4082, 0.0014], ["Si", 0.5163, 0.4723, 0.9945], ["Si", 0.3653, 0.8315, 0.9978], ["Si", 0.6503, 0.8736, 0.9819], ["Si", 0.6077, 0.1853, 0.0033], ["Si", 0.9021, 0.2985, 0.0015], ["Si", 0.8038, 0.5941, 0.0017], ["Si", 0.0969, 0.7033, 0.0009], ["O", 0.3619, 0.8994, 0.5131], ["O", 0.5772, 0.8456, 0.9366], ["Ti", 0.4649, 0.7106, 0.9195], ["Ti", 0.0604, 0.4113, 0.8001], ["Sn", 0.1796, 0.9703, 0.4947], ["O", 0.1998, 0.9629, 0.6821], ["O", 0.953, 0.6465, 0.4288], ["Ti", 0.9146, 0.7665, 0.5319], ["O", 0.4613, 0.6454, 0.4529], ["O", 0.9123, 0.9531, 0.5507], ["O", 0.4275, 0.0417, 0.7265], ["O", 0.2832, 0.7964, 0.7862], ["O", 0.1982, 0.9745, 0.853], ["O", 0.8412, 0.9502, 0.4291], ["O", 0.1936, 0.0873, 0.7752], ["O", 0.9259, 0.9953, 0.7998], ["Ti", 0.7119, 0.641, 0.6201], ["O", 0.9518, 0.1508, 0.9775], ["O", 0.2104, 0.4181, 0.7663], ["O", 0.6775, 0.9957, 0.4999], ["Ti", 0.8428, 0.9586, 0.608], ["O", 0.0253, 0.8101, 0.6359], ["O", 0.5607, 0.3189, 0.9764], ["Ti", 0.607, 0.6215, 0.4967], ["O", 0.0126, 0.3187, 0.5824], ["O", 0.2911, 0.361, 0.5348], ["O", 0.455, 0.4224, 0.68], ["O", 0.5035, 0.3097, 0.5992], ["O", 0.4649, 0.2971, 0.7699], ["O", 0.3391, 0.9851, 0.9768], ["Ti", 0.1807, 0.254, 0.569], ["O", 0.671, 0.9666, 0.7392], ["O", 0.0276, 0.6496, 0.5606], ["Ti", 0.2455, 0.0841, 0.7209], ["O", 0.5274, 0.6093, 0.6219], ["Ti", 0.4027, 0.8062, 0.5629], ["Ti", 0.3678, 0.3912, 0.7334], ["O", 0.2604, 0.1368, 0.6111], ["O", 0.3755, 0.5858, 0.7341], ["O", 0.9691, 0.1349, 0.7234], ["O", 0.0933, 0.647, 0.7238], ["O", 0.3155, 0.6273, 0.569], ["O", 0.5412, 0.1845, 0.451], ["O", 0.2723, 0.6731, 0.6522], ["O", 0.9901, 0.0655, 0.624], ["O", 0.0553, 0.349, 0.4296], ["O", 0.9282, 0.4118, 0.761], ["Ti", 0.5073, 0.0474, 0.4911], ["O", 0.5507, 0.7403, 0.535], ["O", 0.764, 0.7445, 0.9794], ["O", 0.5509, 0.8706, 0.4325], ["Ti", 0.1502, 0.6696, 0.6025], ["O", 0.1443, 0.5531, 0.9783], ["Sn", 0.554, 0.1124, 0.771], ["Ti", 0.8649, 0.9931, 0.7457], ["O", 0.9267, 0.8496, 0.7187], ["O", 0.0971, 0.5862, 0.8128], ["O", 0.269, 0.3978, 0.6125], ["O", 0.7974, 0.6451, 0.671], ["O", 0.7329, 0.9537, 0.6556], ["O", 0.6709, 0.5427, 0.4334], ["O", 0.8526, 0.4461, 0.9779], ["O", 0.4789, 0.1377, 0.5391], ["O", 0.7796, 0.2573, 0.4303], ["Ti", 0.1518, 0.9795, 0.6275], ["O", 0.3254, 0.0699, 0.458], ["O", 0.11, 0.0411, 0.4314], ["O", 0.0491, 0.8535, 0.9778], ["O", 0.0572, 0.256, 0.8339], ["O", 0.3298, 0.745, 0.9555], ["Ti", 0.0833, 0.0764, 0.8199], ["O", 0.4107, 0.7487, 0.8671], ["O", 0.2146, 0.8562, 0.586], ["O", 0.5153, 0.5562, 0.9508], ["Ti", 0.3472, 0.8855, 0.8309], ["O", 0.0379, 0.5529, 0.6406], ["Ti", 0.8627, 0.2883, 0.7237], ["Ti", 0.5436, 0.1086, 0.5925], ["O", 0.7893, 0.6718, 0.5017], ["O", 0.5033, 0.1218, 0.6528], ["Ti", 0.2086, 0.6338, 0.7656], ["Ti", 0.4123, 0.4517, 0.5653], ["O", 0.7294, 0.1037, 0.5849], ["O", 0.5511, 0.4738, 0.5253], ["O", 0.5075, 0.798, 0.6841], ["Ti", 0.9245, 0.4152, 0.6226], ["O", 0.7791, 0.489, 0.5962], ["O", 0.4862, 0.0075, 0.8187], ["O", 0.2469, 0.2622, 0.9775], ["O", 0.8551, 0.3324, 0.6688], ["Sn", 0.8271, 0.1308, 0.5226], ["Ti", 0.5733, 0.9655, 0.6845], ["Ti", 0.4272, 0.6301, 0.6732], ["O", 0.2377, 0.7559, 0.4313], ["Ti", 0.9721, 0.7076, 0.6822], ["O", 0.3439, 0.4367, 0.4297], ["Ti", 0.3781, 0.289, 0.6441], ["O", 0.1327, 0.124, 0.5306], ["O", 0.0421, 0.8275, 0.4919], ["O", 0.6646, 0.0445, 0.9798], ["O", 0.2688, 0.2561, 0.6983], ["O", 0.7871, 0.7776, 0.5881], ["O", 0.4909, 0.925, 0.5969], ["O", 0.7213, 0.2157, 0.7521]]}, "definitions": "The barrier for holes is the channel's valence edge less the insulator's, and that for electrons is the insulator's conduction edge less the channel's. By our own rule, the glass's valence edge passes over one filled level for every 20 anions, which in oxides usually puts it 0.2 to 0.7 eV under the highest, and with nitrogen can put it further. Its conduction edge passes over up to as many empty levels that are spread over fewer than ten atoms.", "run_times": ["r²SCAN and HSE06 on the channel's crystal in our DFT code (8 atoms): 9 s on 16 vCPUs (AMD EPYC).", "melt, quench and vibrations of the glass with PET-MAD, 6 runs (105 atoms): 926 to 996 s each on 4 vCPUs (Intel Xeon).", "r²SCAN relaxation of the glass in our DFT code, 6 runs (105 atoms): 192 to 433 s each on 16 vCPUs (AMD EPYC).", "levels of the glass in our DFT code, once with HSE06 and twice with dielectric-dependent PBE0, 6 runs (105 atoms): 382 to 717 s each on 16 vCPUs (AMD EPYC, Intel Xeon).", "melt and quench of the insulator on the channel with PET-MAD, 10 runs (234 atoms): 547 to 1,617 s each on 16 vCPUs (AMD EPYC, Intel Xeon).", "r²SCAN relaxation of the stack in our DFT code, 10 runs (234 atoms): 91 to 349 s each on 16 vCPUs (AMD EPYC, Intel Xeon)."]}